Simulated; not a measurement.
{"formula": "SrPdGa2", "space_group": "R-3m", "property": "relaxed structure and formation energy", "method": {"name": "r²SCAN", "program": "dft", "known_error": "On alloys and other crystals with few anions or none in our tests, it missed measured formation enthalpies by 0.05 eV per atom and volumes by 1.5% on average. Its competing phases and elements may have used any of our builds. Put on one zero, their energies agreed within 0.13 meV per atom in nine of ten, but about one magnetic run in fifty ended in another state."}, "notes": ["A learned potential took the relaxation's first steps, and DFT finished it. No distortion of lower symmetry was looked for, except any that an order of spins or orbitals brings, so the crystal may be unstable against one.", "The hull is built from a list of measured and predicted phases of these elements, in the same method. Most of those were relaxed by a learned potential and then loosely by DFT, which in a few left the potential's cell as it was.", "In our tests the cohesive energies of 22 transition metals missed by 0.4 eV per atom on average, and a compound carries its elements' errors in proportion.", "The states at the Fermi level are averaged over about 0.1 eV.", "The formation energy is relative to fcc Sr (ferromagnetic in r²SCAN, unlike the real metal; the moments lower that metal by about 8 meV per Sr atom), fcc Pd (ferromagnetic in r²SCAN, unlike the real metal; the moments lower that metal by about 10 meV per Pd atom) and α-Ga."], "caution": "Some of these results are doubtful; see the notes after them.", "values": {"formation_energy_eV_per_atom": -0.624, "energy_above_hull_meV_per_atom": 83, "cohesive_energy_eV_per_atom": 3.52, "band_gap_eV": 0.0, "states_at_fermi_level_per_eV_per_atom": 0.54, "unenhanced_sommerfeld_coefficient_mJ_per_K2_per_mol_of_atoms": 1.28, "density_g_per_cm3": 6.13, "volume_Å3_per_atom": 22.6, "magnetic_order": "ferromagnetic", "kind_of_order_is_decided_in_this_method": true, "net_moment_μB_per_formula_unit": 0.62, "dimensions_of_bonding": 3, "is_polar": false, "nearest_neighbours_Å": {"Pd–Ga": 2.57, "Sr–Ga": 3.31}, "neighbours": {"Sr": "8 Ga (6 at 3.31 and 2 at 3.42 Å) and 6 Pd at 3.75 Å", "Pd": "6 Ga at 2.57 Å and 6 Sr at 3.75 Å [icosahedron]", "Ga": "3 Pd at 2.57 Å, 3 Ga at 2.78 Å and 4 Sr (3 at 3.31 and 1 at 3.42 Å)"}, "lowest_mixture_of_other_formulas": [{"formula": "SrGa2", "space_group": "P6/mmm", "share_of_atoms": 0.5, "formation_energy_eV_per_atom": -0.602, "structure_is_from": "the Materials Project"}, {"formula": "SrPd3Ga2", "space_group": "P6/mmm", "share_of_atoms": 0.5, "formation_energy_eV_per_atom": -0.812, "structure_is_from": "OQMD"}], "energy_above_that_mixture_meV_per_atom": 83}, "structure": {"cell": {"a": 4.315, "c": 16.819}, "sites": [["Sr", "3a", 0, 0, 0], ["Pd", "3b", 0, 0, 0.5], ["Ga", "6c", 0, 0, 0.2033]], "relaxed_in": "r²SCAN", "before_relaxation": {"source": "a calculated one from the Alexandria database", "space_group": "R-3m", "cell": {"a": 4.366, "c": 16.748}, "sites": [["Sr", "3a", 0, 0, 0], ["Pd", "3b", 0, 0, 0.5], ["Ga", "6c", 0, 0, 0.2047]]}}, "notes_on_the_results": {"notes": ["Another structure of this formula, one built by analogy with a form of SrPdIn₂, in space group Cmcm, lies 42 meV per atom below the crystal. That structure has a formation energy of −0.666 eV per atom and 21.9 Å³ per atom, and is listed with 8 atoms in its primitive cell. On its own mesh of k-points, that structure's gap is zero in r²SCAN.", "DFT often gives a metal weak moments that the real one lacks, so this one's may not be real."]}, "run_times": {"relaxation_and_ground_state": ["The learned potential PET-MAD, first guess at the structure, which DFT may not use (4 atoms): 10 s on 4 vCPUs (AMD EPYC).", "r²SCAN single point, 7 runs: from 6 s (4 atoms, 108 k-points, spin-polarised) to 20 s (8 atoms, 256 k-points, spin-polarised, light settings) on 4 vCPUs (Intel Xeon), summing to 90 s.", "r²SCAN single point (8 atoms, 256 k-points, spin-polarised, light settings): 16 s on 16 vCPUs (Intel Xeon).", "r²SCAN relaxation, 2 runs (4 atoms, 500 k-points): 15 s (4 steps) and 31 s (spin-polarised, 5 steps) on 4 vCPUs (Intel Xeon).", "r²SCAN relaxation, 2 runs (4 atoms, 2,560 k-points): 11 s (6 steps) and 28 s (spin-polarised, 5 steps) on 16 vCPUs.", "r²SCAN single point with band energies (4 atoms, 2,560 k-points, bands at 264 k-points, spin-polarised): 17 s on 16 vCPUs (Intel Xeon).", "Together these used 29 vCPU-minutes."]}}